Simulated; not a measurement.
{"formula": "Cs3AuO", "space_group": "P6_3/mmc", "property": "quasiparticle band gap", "method": {"name": "G₀W₀ from r²SCAN, without phonons or spin–orbit coupling, but for the values that name the coupling", "program": "dft", "known_error": "In our tests on 16 compounds of silver, whose filled d levels lie near the valence top, G₀W₀ from r²SCAN was 0.2 eV narrower than the measured gap on average."}, "notes": ["For the gap with spin–orbit coupling, each band edge is moved as the coupling moves it in r²SCAN.", "The DFT code gives the quasiparticle levels, and our own scripts extrapolate them in plane waves and k-points and interpolate them onto a denser mesh of k-points.", "Coordinates of k are in the reciprocal axes of the conventional cell."], "caution": "The crystal's structure or ground state is in some doubt; see the notes after the results.", "structure": {"cell": {"a": 7.7, "c": 6.928}, "sites": [["Cs", "6h", 0.8376, 0.6752, 0.25], ["Au", "2c", "1/3", "2/3", 0.25], ["O", "2a", 0, 0, 0]], "relaxed_in": "r²SCAN+rVV10", "starting_structure": "a measured one from the Crystallography Open Database"}, "values": {"band_gap_eV": 2.58, "gap_type": "direct, or nearly so", "valence_top_at": "M", "conduction_bottom_at": "M", "least_direct_gap_eV": 2.58, "numerical_error_eV": 0.11, "quasiparticle_weight_at_valence_top": 0.66, "quasiparticle_weight_at_conduction_bottom": 0.8, "gap_between_the_same_states_in_r²SCAN_eV": 1.69, "gap_between_the_same_states_with_bare_exchange_eV": 9.9, "band_gap_with_spin_orbit_eV": 2.5, "least_direct_gap_with_spin_orbit_eV": 2.5}, "ground_state": {"method": "r²SCAN+rVV10", "program": "dft", "energy_above_hull_meV_per_atom": 0, "band_gap_eV": 1.65, "band_gap_with_spin_orbit_eV": 1.57, "magnetic_order": "none"}, "notes_on_the_results": {"notes": ["G₀W₀ starts from r²SCAN without rVV10, whose gap on this structure is 1.69 eV.", "Other k-points, in another valley or along a flat band, lie so near an edge in energy that whether the gap is direct is too close to tell. Taken at face value, the valence band is about as high at K as at M, and the conduction band is 0.05 eV higher at a point near k = (0.5, 0, 0.33) than at M.", "On 12 k-points, with the screening and the empty bands cut off at 100 eV, G₀W₀'s gap is an unconverged 2.11 eV. Extrapolating the mesh, from 8 and 12 points, changes that by −0.04 eV. Extrapolating the basis, by runs with harder PAW files and cutoffs of up to 260 eV on a coarser mesh, and by a remainder that is fitted to higher cutoffs in small cells, changes it by +0.51 eV. An edge lies between the mesh's points, where the correction is interpolated. The numerical error is about ±0.11 eV, mostly from the basis.", "The remaining notes are on the crystal's structure and ground state.", "Its volume ends 5% smaller than in the measured structure from which it began, which is beyond the usual error."]}, "run_times": {"this_property": ["G₀W₀@r²SCAN quasiparticle energies with their ground state, 5 runs (10 atoms): from 16 s (2 k-points, 860 bands, 100 eV screening cutoff) to 3.4 min (2 k-points, 1,764 bands, 165 eV screening cutoff) on 4 vCPUs (Intel Xeon), summing to 7.3 min.", "G₀W₀@r²SCAN quasiparticle energies with their ground state (10 atoms, 2 k-points, 3,439 bands, 260 eV screening cutoff): 85 s on 16 vCPUs (Intel Xeon).", "r²SCAN+rVV10 single point with band energies, 2 runs (10 atoms, 36 k-points, bands at 2 k-points): 8 to 9 s each on 4 vCPUs (AMD EPYC).", "r²SCAN single point, 2 runs (10 atoms): 8 s (36 k-points) and 15 s (150 k-points) on 4 vCPUs (AMD EPYC).", "r²SCAN single point with band energies, 2 runs (10 atoms, 36 k-points): 17 s (bands at 37 k-points) and 20 s (bands at 21 k-points) on 4 vCPUs.", "r²SCAN+SOC single point with band energies (10 atoms, 36 k-points, with a search for the band edges over many further k-points): 9 s on 16 vCPUs (Intel Xeon).", "r²SCAN single point with band energies (10 atoms, 36 k-points, bands at 2 k-points): 8 s on 4 vCPUs (Intel Xeon).", "Together these used 60 vCPU-minutes."]}}